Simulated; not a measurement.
{"formula": "Ti2ZnGa", "space_group": "Fm-3m", "property": "plasma frequency and Fermi velocity", "method": {"name": "r²SCAN", "program": "The DFT code and BoltzTraP2 26.3.1", "known_error": "In our tests on 28 metals, its plasma frequencies missed the measured ones by 13% in the median and were mostly too high, most of all in the magnets Fe and FeSn, at 1.7 and 2.6 times the measured."}, "notes": ["BoltzTraP2 interpolated the bands from 120 irreducible k-points. The sums over the Fermi surface are at 300 K, without spin–orbit coupling. The plasma frequency is Drude's, unscreened. All electrons are taken to have one mean free path λ, which isn't calculated. Correlations that make electrons heavier are left out.", "These are the figures of the magnetic order that is given, and can change much with that order."], "caution": "The crystal's structure or ground state is in some doubt; see the notes after the results.", "values": {"plasma_frequency_eV": 3.25, "rms_fermi_velocity_1e5_m_per_s": 3.28, "resistivity_times_mean_free_path_1e-16_ohm_m2": 16.0, "spin_polarisation_of_current_percent": 67}, "structure": {"cell": {"a": 6.27}, "sites": [["Ti", "8c", 0.25, 0.25, 0.25], ["Zn", "4a", 0, 0, 0], ["Ga", "4b", 0.5, 0.5, 0.5]], "relaxed_in": "r²SCAN", "starting_structure": "a calculated one from the Alexandria database"}, "ground_state": {"method": "r²SCAN", "program": "dft", "energy_above_hull_meV_per_atom": 90, "magnetic_order": "ferromagnetic", "kind_of_order_is_decided_in_this_method": false}, "notes_on_the_results": {"notes": ["The mean plasma frequency is 2.97 eV for the majority spin and 1.33 eV for the minority spin, which add in squares. In these sums the two spins have 0.42 and 0.16 states per eV and atom, with root-mean-square velocities of 3.51 and 2.57 × 10⁵ m/s. With one relaxation time, the current's spin polarisation is 67%, in favour of the majority spin.", "The remaining notes are on the crystal's structure and ground state.", "Another structure of this formula, one from OQMD in space group P4/mmm, lies 78 meV per atom below the crystal.", "The magnetic order is undecided, since the lowest states are too close to rank with confidence. DFT often gives a metal weak moments that the real one lacks, so this one's may not be real."]}, "run_times": {"this_property": ["r²SCAN single point with band energies, 2 runs (4 atoms, 3,456 k-points, spin-polarised): 19 s (bands at 56 k-points) and 22 s (bands at 120 k-points) on 4 vCPUs (Intel Xeon).", "r²SCAN single point with band energies (4 atoms, 3,456 k-points, bands at 320 k-points, spin-polarised): 20 s on 16 vCPUs (Intel Xeon).", "BoltzTraP2, band interpolation and Boltzmann transport, 2 runs (4 atoms): 5 s (7 bands, 56 irreducible k-points) and 6 s (8 bands, 120 irreducible k-points) on 4 vCPUs (AMD EPYC).", "Together these used 8.8 vCPU-minutes."]}}